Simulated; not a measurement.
{"formula": "MnAu5Zn4", "space_group": "P4/mmm", "property": "magnetic moments under pressure", "method": {"name": "r²SCAN, from cells of slightly less and more volume with the shape and atoms relaxed, at 0 K", "program": "dft", "known_error": "In our tests of r²SCAN on three strongly magnetic metals, the net moment's fall with pressure was within 12% of the measured one in two of them, but three times too small in YFe₂, and in 29 crystals whose d ln m/d ln V was 1 or more, another meta-GGA found no magnetic order in half, and typically differed by a factor of two in the rest."}, "notes": ["The values leave out spin–orbit coupling.", "The remaining notes are on the crystal's structure and ground state.", "r²SCAN can give a metal moments that are too large, or that the real one lacks, and can choose the wrong order."], "caution": "Some of these results are doubtful; see the notes after them.", "values": {"log_moment_slope_with_log_volume": null, "hydrostatic_bulk_modulus_GPa": null}, "structure": {"cell": {"a": 3.152, "c": 15.901}, "sites": [["Mn", "1a", 0, 0, 0], ["Au", "1d", 0.5, 0.5, 0.5], ["Au", "2h", 0.5, 0.5, 0.105], ["Au", "2h", 0.5, 0.5, 0.3023], ["Zn", "2g", 0, 0, 0.2028], ["Zn", "2g", 0, 0, 0.4009]], "relaxed_in": "r²SCAN", "starting_structure": "a calculated one from the Alexandria database"}, "ground_state": {"method": "r²SCAN", "program": "dft", "energy_above_hull_meV_per_atom": 11, "magnetic_order": "ferromagnetic", "kind_of_order_is_decided_in_this_method": false}, "notes_on_the_results": {"notes": ["Under pressure the cell's shape doesn't follow smoothly, so the numbers that follow may be far off, and don't count as results. With 2% less and more volume (steps of 0.02 in ln V), and the shape and atoms relaxed, in the same magnetic order, the pressure changes by +2.76 and −2.49 GPa, which is a bulk modulus of 131 GPa. Each 1% of volume changes a by 0.46% and c by 0.08%. The integral of the spin density's size, which is 0.47 μB per atom, changes by −0.75% when squeezed and by +0.69% when stretched, so d ln m/d ln V is 0.36. The net moment changes by −0.050 and +0.043 μB per formula unit.", "The remaining notes are on the crystal's structure and ground state.", "The magnetic order is undecided, since the lowest states are too close to rank with confidence."]}, "run_times": {"this_property": ["r²SCAN relaxation in a fixed cell, 7 runs (10 atoms, 576 k-points, spin-polarised): from 18 s (1 step) to 27 s (3 steps) on 16 vCPUs (AMD EPYC), summing to 2.7 min."]}}